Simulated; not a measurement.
{"formula": "CsK2Ag3Bi2", "space_group": "R-3m", "property": "relaxed structure and formation energy", "method": {"name": "r²SCAN+rVV10", "program": "our DFT code"}, "notes": ["A learned potential took the relaxation's first steps, and DFT finished it. No distortion of lower symmetry was looked for, except any that an order of spins or orbitals brings, so the crystal may be unstable against one.", "The values with spin–orbit coupling rest on a further run, with no atom moved. All the others leave it out. In our tests on six compounds, our DFT code and VASP differed by 0.01 eV per atom on average in the coupling's effect on the formation energy.", "The hull is built from a list of measured and predicted phases of these elements, in the same method. Most of those were relaxed by a learned potential and then loosely by DFT, which in a few left the potential's cell as it was.", "In our tests the cohesive energies of 22 transition metals missed by 0.4 eV per atom on average, and a compound carries its elements' errors in proportion.", "Without spin–orbit coupling, which lowers free atoms of Tl, Pb, Bi and Po, the cohesive energy is too high.", "The formation energy is relative to bcc Cs, bcc K, fcc Ag and rhombohedral Bi.", "Our list of phases has no other structure of this formula, so none was compared.", "The gap in r²SCAN+rVV10 is typically 20 to 30% too narrow, by our tests.", "With spin–orbit coupling a gap in r²SCAN+rVV10 is usually too narrow, so it needn't be nearer the real one than the gap without."], "structure": {"cell": {"a": 6.249, "c": 23.286}, "sites": [["Cs", "3a", 0, 0, 0], ["K", "6c", 0, 0, 0.4166], ["Ag", "9d", 0.5, 0, 0.5], ["Bi", "6c", 0, 0, 0.2581]], "relaxed_in": "r²SCAN+rVV10", "before_relaxation": {"source": "a calculated one from the Open Quantum Materials Database", "space_group": "R-3m", "cell": {"a": 6.412, "c": 23.57}, "sites": [["Cs", "3a", 0, 0, 0], ["K", "6c", 0, 0, 0.4159], ["Ag", "9d", 0.5, 0, 0.5], ["Bi", "6c", 0, 0, 0.2575]]}}, "values": {"formation_energy_eV_per_atom": -0.337, "energy_above_hull_meV_per_atom": 0, "cohesive_energy_eV_per_atom": 2.49, "band_gap_eV": 1.18, "gap_is_direct": false, "least_direct_gap_eV": 1.2, "density_g_per_cm3": 6.03, "volume_Å3_per_atom": 32.82, "magnetic_order": "none", "formation_energy_with_spin_orbit_eV_per_atom": -0.325, "band_gap_with_spin_orbit_eV": 0.87, "least_direct_gap_with_spin_orbit_eV": 0.87, "dimensions_of_bonding": 3, "is_polar": false, "nearest_neighbours_Å": {"Ag–Bi": 2.79, "K–Bi": 3.61, "Cs–Bi": 4.01}, "neighbours": {"Cs": "6 Bi at 4.01 Å, 6 K at 4.10 Å and 6 Ag at 4.28 Å", "K": "4 Bi (3 at 3.61 and 1 at 3.69 Å), 6 Ag at 3.68 Å, 1 K at 3.89 Å and 3 Cs at 4.10 Å", "Ag": "2 Bi at 2.79 Å (180° apart), 4 Ag at 3.12 Å, 4 K at 3.68 Å and 2 Cs at 4.28 Å", "Bi": "3 Ag at 2.79 Å, 4 K (3 at 3.61 and 1 at 3.69 Å) and 3 Cs at 4.01 Å"}, "lowest_mixture_of_other_formulas": [{"formula": "K2AgBi", "space_group": "Cmcm", "share_of_atoms": 0.5, "formation_energy_eV_per_atom": -0.397, "structure_is_from": "the Materials Project"}, {"formula": "CsBi", "space_group": "P2_1/c", "share_of_atoms": 0.25, "formation_energy_eV_per_atom": -0.541, "structure_is_from": "the Materials Project"}, {"formula": "Ag", "share_of_atoms": 0.25}], "energy_above_that_mixture_meV_per_atom": -3}, "notes_on_the_results": {"notes": ["The relaxed crystal is itself among the listed phases, one from OQMD.", "No moments survive from a start with parallel spins.", "The band gap is indirect, from a point near k = (0.14, 0.43, 1) to the zone-boundary point k = (0, 0, 1.5). The least direct gap lies at the zone-boundary point k = (0, 0, 1.5). Here k is in the reciprocal axes of the conventional cell."], "on_the_method": {"known_error": "On compounds with a large volume per atom in our tests, it missed measured formation enthalpies by 0.06 eV per atom and volumes by 1.7% on average. Its competing phases and elements may have used any of our builds. Put on one zero, their energies agreed within 0.13 meV per atom in nine of ten, but about one magnetic run in fifty ended in another state."}}, "run_times": {"relaxation_and_ground_state": ["The learned potential PET-MAD, first guess at the structure, which DFT may not use (8 atoms): 11 s on 4 vCPUs (AMD EPYC).", "Our DFT code, r²SCAN+rVV10 single point, 3 runs (8 atoms): from 7 s (25 k-points) to 20 s (196 k-points) on 4 vCPUs (Intel Xeon), summing to 41 s.", "Our DFT code, r²SCAN+rVV10 relaxation (8 atoms, 36 k-points, 5 steps): 16 s on 4 vCPUs (Intel Xeon).", "Our DFT code, r²SCAN+rVV10 single point with band energies, 3 runs (8 atoms, 49 k-points): from 15 s (bands at 30 k-points) to 24 s (bands at 40 k-points) on 4 vCPUs (Intel Xeon), summing to 59 s.", "Our DFT code, r²SCAN+rVV10+SOC single point with band energies, 2 runs (8 atoms, 25 k-points): 9 s (bands at 9 k-points) and 20 s (with a search for the band edges over many further k-points) on 16 vCPUs (Intel Xeon).", "Together these used 16 vCPU-minutes."]}}